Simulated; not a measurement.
{"formula": "Cd3BeSe4", "space_group": "P-43m", "property": "self-trapping of a carrier as a small polaron", "of": {"carrier": "electron"}, "method": {"name": "r²SCAN+rVV10 supercell at one k-point, searched from several distortions in PBEsol, with the carrier's self-interaction avoided by taking its energy from an orbital of the distorted, neutral cell and its forces from a run with a twentieth of it", "program": "VASP 6.6.1, with our DFT code for the permittivities", "known_error": "In 34 cases in oxides and halides, of which only three were free holes, it agreed with measurement on whether a carrier traps itself."}, "notes": ["A starting distortion around a single atom was calculated for Cd, and for no other element.", "The remaining notes are on the crystal's structure and ground state.", "The gap in r²SCAN+rVV10 is typically 20 to 30% too narrow, by our tests."], "values": {"trapping_energy_eV": 0.0}, "structure": {"cell": {"a": 5.855}, "sites": [["Cd", "3c", 0, 0.5, 0.5], ["Be", "1a", 0, 0, 0], ["Se", "4e", 0.2238, 0.2238, 0.2238]], "relaxed_in": "r²SCAN+rVV10", "starting_structure": "a calculated one from the Alexandria database"}, "ground_state": {"method": "r²SCAN+rVV10", "program": "our DFT code", "energy_above_hull_meV_per_atom": 37, "magnetic_order": "none"}, "notes_on_the_results": {"notes": ["The supercell has 48 atoms, and its images lie 10.1 Å apart. In that cell, at one mean-value k-point, away from Γ, VASP relaxed two starting distortions with PBEsol, in which none bound the electron, and then the likeliest of them with r²SCAN+rVV10. In r²SCAN+rVV10, at that k-point, the undistorted cell's lowest empty orbital is 63% on Se and 33% on Cd, counting only what lies within spheres about the atoms, which would miss much of it if it is s-like.", "No self-trapped electron was found. From the likeliest starting structure it spread too far to count as localised in both functionals, even when the forces that it exerts on the atoms were artificially increased. So the trapping energy is given as 0. A large polaron, wider than the cell, isn't ruled out."]}, "run_times": {"this_property": ["Our DFT code, r²SCAN single point, 2 runs (8 atoms): 6 s (54 k-points) and 11 s (256 k-points) on 4 vCPUs (AMD EPYC).", "Our DFT code, r²SCAN single point with band energies, 2 runs (8 atoms, 54 k-points): 7 s (bands at 6 k-points) and 8 s (bands at 19 k-points) on 4 vCPUs (AMD EPYC).", "Our DFT code, r²SCAN DFPT Γ-point phonons, permittivity and Born charges with their ground state (8 atoms, 5×5×5 k-mesh, further k-points of its own for the field's response): 39 s on 16 vCPUs (AMD EPYC)."]}}